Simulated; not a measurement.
{"formula": "BaMg2V2O8", "space_group": "I4_1/acd", "property": "dielectric response", "method": {"name": "r²SCAN perturbation theory, at 0 K", "program": "dft", "known_error": "In our tests against measurements, in r²SCAN, electronic permittivities under 5, in transition metals' compounds, were typically 10% off (4 crystals), and static ones under 20 were 4% off (85, mostly measured at room temperature)."}, "notes": ["The indices and the reflectance, at normal incidence, hold well below the gap and above the vibrations, and the polarisability is by Clausius and Mossotti's relation. A single permittivity is a mean over directions, and the single index and the reflectance follow from the mean electronic permittivity. The principal indices are listed lowest first, and the birefringence is their spread.", "Tensors have x along a and y in the plane of a and b, and a Born tensor is that of the atom at its site's listed position, with a row for each direction of the field. An element's sites are numbered in the structure's order.", "The listed frequencies are harmonic, at Γ and transverse, with each degenerate set given once. Stability away from Γ wasn't calculated.", "The remaining notes are on the crystal's structure and ground state.", "In our tests on thirteen oxides of pentavalent V, the gap in r²SCAN was from 13% narrower than the measured one to 30% wider, and more often wider."], "values": {"static_permittivity": 12.0, "electronic_permittivity": 3.63, "ionic_permittivity": 8.42, "refractive_index": 1.9, "principal_refractive_indices": [1.872, 1.921, 1.921], "birefringence": 0.049, "reflectance_below_the_gap": 0.097, "electronic_polarisability_Å3_per_formula_unit": 18.2, "static_permittivity_tensor": [[10.6, 0, 0], [0, 10.6, 0], [0, 0, 14.9]], "electronic_permittivity_tensor": [[3.69, 0, 0], [0, 3.69, 0], [0, 0, 3.5]], "born_charges_e": [{"site": "Ba", "mean": 2.86, "tensor": [[3.01, 0.17, 0], [-0.17, 3.01, 0], [0, 0, 2.57]]}, {"site": "Mg", "mean": 2.52, "tensor": [[2.51, -0.01, 0.42], [-0.01, 2.51, -0.42], [0.08, -0.08, 2.54]]}, {"site": "V", "mean": 3.44, "tensor": [[3.56, 0, 0], [0, 3.5, -0.25], [0, 0.03, 3.27]]}, {"site": "O1", "mean": -1.84, "tensor": [[-1.97, -0.8, 0.52], [-0.98, -2.03, 0.5], [0.65, 0.55, -1.52]]}, {"site": "O2", "mean": -1.86, "tensor": [[-1.88, -0.55, -0.97], [-0.43, -1.67, -0.59], [-0.83, -0.65, -2.04]]}], "infrared_active_frequencies_cm-1": [43, 100, 112, 145, 153, 178, 209, 228, 228, 236, 264, 270, 281, 298, 339, 345, 365, 375, 377, 409, 410, 425, 460, 778, 788, 795, 814, 851, 887], "permittivity_that_each_adds": [2.53, 0.09, 1.23, 0.18, 0.02, 0.02, 0.72, 0.01, 0.0, 0.01, 0.01, 0.24, 0.03, 1.39, 0.01, 0.0, 0.21, 0.21, 0.0, 0.23, 0.24, 0.02, 0.01, 0.27, 0.48, 0.08, 0.06, 0.12, 0.0], "other_optical_frequencies_cm-1": [71, 78, 83, 89, 103, 104, 141, 144, 160, 160, 169, 173, 179, 180, 190, 191, 194, 200, 205, 209, 219, 221, 227, 228, 228, 234, 246, 248, 248, 258, 271, 274, 286, 293, 305, 319, 322, 323, 323, 324, 333, 345, 356, 357, 357, 358, 365, 380, 383, 392, 392, 393, 405, 406, 415, 420, 423, 427, 430, 431, 435, 443, 448, 453, 454, 458, 459, 760, 770, 772, 775, 790, 807, 819, 825, 828, 847, 853, 854, 861, 884, 885, 893, 913, 937], "highest_polar_longitudinal_frequency_cm-1": 927}, "structure": {"origin_choice": 2, "cell": {"a": 12.41, "c": 8.459}, "sites": [["Ba", "8a", 0, 0.25, 0.375], ["Mg", "16f", 0.168, 0.418, 0.125], ["V", "16e", 0.0809, 0, 0.25], ["O", "32g", 0.0017, 0.087, 0.654], ["O", "32g", 0.1588, 0.073, 0.3825]], "relaxed_in": "r²SCAN", "starting_structure": "a measured one from the Crystallography Open Database"}, "ground_state": {"method": "r²SCAN", "program": "dft", "energy_above_hull_meV_per_atom": 0, "magnetic_order": "none"}, "notes_on_the_results": {"notes": ["Of the 8.42 that the ions add to the mean permittivity, 2.53 comes from the vibration at 43 cm⁻¹ (kinetic energy 44% Ba, 27% O and 26% V), 1.39 from that at 298 cm⁻¹ (66% Mg and 26% O) and 1.23 from that at 112 cm⁻¹ (58% Ba, 21% O and 14% V). The polar vibrations' mean frequency, weighted by what each adds and taken over inverse squares, is 74 cm⁻¹.", "The lowest optical vibration's kinetic energy is 44% Ba, 27% O and 26% V, and the highest one's 73% O and 27% V.", "The structure's symmetry forbids piezoelectricity."]}, "run_times": {"this_property": ["r²SCAN DFPT Γ-point phonons, permittivity and Born charges with their ground state (52 atoms, 3×3×3 k-mesh, further k-points of its own for the field's response): 3.6 min on 16 vCPUs (AMD EPYC)."]}}